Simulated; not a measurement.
{"formula": "MgPdIr2O6", "space_group": "Cmmm", "property": "Bader charges", "method": {"name": "r²SCAN, with Bader's analysis of the density", "program": "our DFT code", "known_error": "In our tests on over 100 crystals, our DFT code's and VASP's mean charges of an element differed by 0.01 e in the median, and by about 0.3 e at most, in perchlorates, where our DFT code's match a calculation with all the electrons."}, "notes": ["Sites are numbered by element in the order of the structure's list, and are given only where an element's atoms differ by 0.05 e or more.", "A Bader charge is not an oxidation state: in a salt it's usually smaller, and in an alloy it also counts how the atoms share the space.", "Our own script averages the atoms' charges, and gives any maximum of the density on a bond between two like atoms of a non-metal or metalloid to those atoms.", "Electrons between the atoms, as in an electride, count as an atom's unless the density has a maximum there.", "The values leave out spin–orbit coupling.", "The remaining notes are on the crystal's structure and ground state.", "Without a U, r²SCAN can turn an insulating oxide or halide with moments into a metal.", "The magnetic orders were compared without spin–orbit coupling, which is strong on Ir, and can change which is lowest.", "r²SCAN can give a metal moments that are too large, or that the real one lacks, and can choose the wrong order."], "caution": "The crystal's structure or ground state is in some doubt; see the notes after the results.", "values": {"mean_charges_e": {"Mg": 1.77, "Pd": 0.98, "Ir": 1.76, "O": -1.05}, "charges_of_unlike_sites_e": {"O1": -1.17, "O2": -0.99}, "mean_basin_volumes_Å3": {"Mg": 5.3, "Pd": 15.1, "Ir": 12.8, "O": 10.9}}, "structure": {"cell": {"a": 7.082, "b": 9.921, "c": 3.177}, "sites": [["Mg", "2a", 0, 0, 0], ["Pd", "2b", 0.5, 0, 0], ["Ir", "4f", 0.25, 0.25, 0.5], ["O", "4j", 0, 0.1515, 0.5], ["O", "8p", 0.2057, 0.3674, 0]], "relaxed_in": "r²SCAN", "starting_structure": "a calculated one from the Open Quantum Materials Database"}, "ground_state": {"method": "r²SCAN", "program": "our DFT code", "energy_above_hull_meV_per_atom": 91, "magnetic_order": "ferromagnetic"}, "notes_on_the_results": {"notes": ["The remaining notes are on the crystal's structure and ground state.", "Spin–orbit coupling takes the ground state's density of states at the Fermi level from 0.41 to 0.57 per eV per atom. So large a change may come from a sharp peak, and is then unreliable.", "Spin–orbit coupling takes the ground state's largest spin moment from 0.42 to 0.29 μB."]}, "run_times": {"this_property": ["Our DFT code, r²SCAN single point with Bader charges (10 atoms, 768 k-points, spin-polarised): 31 s on 16 vCPUs (AMD EPYC)."]}}